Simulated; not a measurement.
{"film": "amorphous TeO₂", "guest": "Ir", "charge": "0", "method": "Plane-wave PAW DFT in our DFT code, at Γ, in fixed periodic cells with one added atom of the guest. Many starts were proposed by a learned potential, and r²SCAN found every structure here, with a cutoff of 330 eV, coarse grids and a held total spin. Energies are single points at those structures, with a free spin and the program's search for lower electronic states, in r²SCAN, r²SCAN+rVV10 and PBEsol at 570 eV, and in HSE06 and DD-PBE0 at 510 eV. (The cutoffs are smooth, and the program's warnings quote their upper ends, 10% higher.) Another method may prefer another site, spin or path than r²SCAN's. DD-PBE0 is PBE0 with 1/ε∞ of exact exchange, here 0.22. A full shell with a wide gap was tested for a magnetic state only in r²SCAN. There is no spin–orbit coupling, and no thermal or zero-point term. A cell's highest filled and lowest empty Kohn–Sham levels are given where they lie at the guest, shifted for its images, which can put them outside the gap.", "cells": "The film is modelled by 6 periodic cells, with no surface, which were chosen from 8 for a low energy and a wide gap. First the learned potential PET-MAD-S 1.6 quenched them from the melt at a median rate of about 50 K/ps, with springs to keep hot anions from pairing. r²SCAN, in an earlier build of our DFT code, then aged each by keeping whichever of over 100 local disturbances lowered it, and r²SCAN+rVV10 relaxed it to zero stress. This record uses 2 of them.", "check_against_measurements": "This film and charge haven't been checked. In the method's main check, which it missed, singly charged ions' barriers in SiO₂ and As₂Se₃ were about a quarter too low. Six looser comparisons were from 56% too low to 31% too high, and four disputed or doubtful measurements were missed by factors of 2 to 9.", "known_errors": "Cells' barriers scatter by a median 21% of their mean. A missed chain leaves a barrier too high, and a missed site too low. Searched twice as hard from another seed, 11 barriers under 2.8 eV moved by a mean of 7% (37% at worst). Higher ones are usually too high: 11 moved by a mean of 12% (39% at worst), mostly downwards. The RPA, at r²SCAN's structures, differed from 113 full shells' barriers by a mean of 4%, and VASP's r²SCAN from 14 barriers by 1%. In cells four times as large, 9 barriers at charge +1 moved by a mean of 1.4%, and 3 other saddles weren't found again. Real films have rarer and deeper traps, and other defects, than a few small cells do.", "film_alone": {"atoms_in_a_cell": {"O": 68, "Te": 34}, "density_g_per_cm3": 5.61, "r²SCAN_permittivity_at_Γ_as_a_median_of_three_cells": {"static": 24.56, "optical": 4.49}, "gap_at_Γ_eV": {"r²SCAN": 3.12, "r²SCAN+rVV10": 3.09, "PBEsol": 2.74, "HSE06": 3.91, "DD-PBE0": 4.42}}, "definitions": "A cell's barrier is the highest top on the lowest chain of hops found that takes the guest from its lowest site to a site at least 10 Å away, and counts from the lowest site. The search, in r²SCAN, pulled the guest from the low sites in many directions, ran elastic bands between some of them, converged the saddles that mattered, and relaxed to both sides of each. The other methods were run only at the first site and r²SCAN's one or two highest tops, so they can miss their own highest. It's that atom's own barrier, with no field and no other defect. The charge is the whole cell's, and the barrier has no correction for its images. The film's strain energy is that of its atoms as they stand, with the guest taken away, over the untouched film. Its lasting change compares the last site with the first, each emptied and relaxed. Two of the film's atoms count as bonded up to 0.33 Å over their covalent radii's sum, unless both are Si, Ge, B or P and they share two or more N, O or C neighbours. A bond is listed as broken or made only if their distance also changes by over 0.5 Å, and a metal's contacts with metals, Si or Ge aren't listed.", "this_charge's_mean_energy_over_the_stablest_at_mid-gap_eV": {"r²SCAN": 0.57, "HSE06": 0.77}, "mean_barrier_eV": {"r²SCAN": 3.05, "r²SCAN+rVV10": 3.03, "PBEsol": 2.87, "HSE06": 3.32, "DD-PBE0": 3.28}, "methods_spread_percent_of_r²SCAN's": 15, "methods_agree_on_the_cells'_order": false, "rates": {"about": "log₁₀ of the rate a second of such a move, from each method's mean barrier, with an assumed prefactor of 10¹³ a second, no field, and the film and the charge unchanged. An error of 0.2 eV is 1.5 powers of ten at 400 °C.", "100 °C": {"r²SCAN": -28.2, "r²SCAN+rVV10": -27.9, "PBEsol": -25.8, "HSE06": -31.8, "DD-PBE0": -31.3, "r²SCAN's_slowest_and_fastest_cells": [-28.6, -27.9]}, "400 °C": {"r²SCAN": -9.8, "r²SCAN+rVV10": -9.7, "PBEsol": -8.5, "HSE06": -11.9, "DD-PBE0": -11.6, "r²SCAN's_slowest_and_fastest_cells": [-10.1, -9.7]}}, "by_cell": {"cell 1": {"search": "8 paths that a learned potential proposed, 531 pulls (212 of them drawing together atoms of the film that had lost a bond) and 10 bands met 363 sites and 57 converged saddles, in 26,663 force calls, of which the last 7,771 gained little or nothing.", "barrier_eV": {"r²SCAN": 3.03, "r²SCAN+rVV10": 3.03, "PBEsol": 2.91, "HSE06": 3.34, "DD-PBE0": 3.27}, "r²SCAN": {"lowest_site": {"film's_bonds_changed": {"broken": {"Te–O": 10}, "made": {"Te–O": 9}}, "neighbours_Å": "O 1.99, O 2.02, O 2.04, O 2.10, O 2.18, Te 2.46", "guest's_Bader_charge_e": 1.08, "cell's_moment_μB": 1.0, "highest_filled_level": {"over_the_film's_valence_edge_eV": 0.87, "share_on_the_guest": 0.48}, "film's_strain_energy_eV": 7.26, "atoms_within_3.6_Å_of_the_guest_xyz": "O 1.10 0.75 -1.48; O -1.29 1.55 0.15; O 1.56 -1.32 -0.09; O -1.25 -0.50 1.62; O 1.28 1.40 1.07; Te -1.52 -1.22 -1.49; Te 0.30 2.91 0.65; Te -2.77 0.71 1.39; O -0.12 -1.37 -2.89; O -3.33 -0.34 -0.08; Te 0.17 -0.37 3.38; Te 1.51 -0.18 -3.07; O -2.40 0.15 -2.57; Te 1.94 -2.93 0.76"}, "highest_top": {"distance_from_the_lowest_site_Å": 0.6, "film's_bonds_changed_since_then": {"broken": {"Te–O": 7}, "made": {"Te–O": 6}}, "neighbours_Å": "O 1.93, O 2.01, O 2.05, Te 2.71, Te 2.77, Te 3.14", "guest's_Bader_charge_e": 0.67, "cell's_moment_μB": 1.0, "guest's_Hirshfeld_moment_μB": 0.02, "film's_strain_energy_eV": 5.42, "atoms_within_3.6_Å_of_the_guest_xyz": "O 0.52 -1.82 -0.40; O 0.60 1.90 0.29; O -1.71 1.11 0.16; Te 0.85 0.45 -2.54; Te -0.34 -0.21 2.74; O 2.85 0.20 -0.16; O -0.58 1.77 -2.18; Te -0.87 2.78 -0.50; O -2.22 -0.83 1.93; Te -2.18 -1.17 -1.93; O -0.67 -1.00 -3.03; O 0.34 -1.95 2.65; Te 1.26 -3.15 0.78"}, "hops": [{"top_eV": 3.03, "neighbours_at_the_top_Å": "O 1.93, O 2.01, O 2.05, Te 2.71, Te 2.77, Te 3.14", "next_site_eV": 1.51, "neighbours_there_Å": "O 1.94, O 1.95, O 1.99, O 2.06, Te 2.89, Te 2.99", "guest_moves_Å": 2.2, "film's_largest_move_Å": 2.6, "lesser_sites_passed": 4}, {"top_eV": 2.98, "top_is": "the highest point of a pull or a band, as no saddle converged", "neighbours_at_the_top_Å": "O 1.97, O 1.97, O 2.02, O 2.24, Te 2.62", "next_site_eV": 1.45, "neighbours_there_Å": "O 1.93, O 2.02, O 2.12, O 2.16, Te 2.44", "guest_moves_Å": 2.2, "film's_largest_move_Å": 1.8, "lesser_sites_passed": 1}, {"top_eV": 2.55, "neighbours_at_the_top_Å": "O 1.95, O 2.01, O 2.04, Te 2.49, O 2.52, Te 3.07", "next_site_eV": 1.07, "neighbours_there_Å": "O 2.03, O 2.10, O 2.13, O 2.20, Te 2.48, Te 2.66", "guest_moves_Å": 1.4, "film's_largest_move_Å": 1.0, "lesser_sites_passed": 3}, {"top_eV": 2.66, "neighbours_at_the_top_Å": "O 2.01, O 2.11, O 2.22, O 2.22, Te 2.47", "next_site_eV": 1.3, "neighbours_there_Å": "O 1.95, O 2.00, O 2.15, Te 2.54, Te 2.84", "guest_moves_Å": 2.6, "film's_largest_move_Å": 1.7, "lesser_sites_passed": 1}, {"top_eV": 2.83, "top_is": "the highest point of a pull or a band, as no saddle converged", "neighbours_at_the_top_Å": "O 1.90, O 2.22, Te 2.48, Te 2.62", "next_site_eV": 1.07, "neighbours_there_Å": "O 1.93, O 2.00, Te 2.49, Te 3.09, Te 3.32", "guest_moves_Å": 3.9, "film's_largest_move_Å": 1.2, "lesser_sites_passed": 6}, {"top_eV": 2.22, "neighbours_at_the_top_Å": "O 2.10, O 2.14, O 2.43, Te 2.53, Te 2.73", "next_site_eV": 1.34, "neighbours_there_Å": "O 2.06, O 2.09, O 2.14, O 2.41, Te 2.53, Te 2.56", "guest_moves_Å": 4.7, "film's_largest_move_Å": 1.1, "lesser_sites_passed": 7}], "film's_bonds_changed_at_the_end": {"broken": {"Te–O": 11}, "made": {"Te–O": 12}}, "lasting_change_in_the_film_eV": -0.58}}, "cell 2": {"search": "3 paths that a learned potential proposed, 313 pulls (116 of them drawing together atoms of the film that had lost a bond) and 12 bands met 276 sites and 30 converged saddles, in 17,996 force calls, of which the last 8,230 gained little or nothing.", "barrier_eV": {"r²SCAN": 3.08, "r²SCAN+rVV10": 3.03, "PBEsol": 2.83, "HSE06": 3.29, "DD-PBE0": 3.28}, "r²SCAN": {"lowest_site": {"film's_bonds_changed": {"broken": {"Te–O": 10}, "made": {"Te–O": 7}}, "neighbours_Å": "O 1.95, O 1.97, Te 2.48, Te 2.80, Te 3.35", "guest's_Bader_charge_e": 0.41, "cell's_moment_μB": 1.0, "guest's_Hirshfeld_moment_μB": 0.72, "highest_filled_level": {"over_the_film's_valence_edge_eV": 0.28, "share_on_the_guest": 0.44}, "lowest_empty_level": {"over_the_film's_valence_edge_eV": 1.69, "share_on_the_guest": 0.63}, "film's_strain_energy_eV": 3.57, "atoms_within_3.6_Å_of_the_guest_xyz": "O -0.26 1.78 -0.76; O 0.20 -1.49 1.27; Te 2.45 0.05 -0.38; Te -2.56 -0.56 -0.98; O 2.40 1.62 -1.52; O -1.69 -1.85 -2.18; Te 0.07 -1.38 -3.05; O 2.81 -1.11 -1.81; Te 0.99 3.04 -1.53; O -2.15 -2.78 0.60"}, "highest_top": {"distance_from_the_lowest_site_Å": 6.6, "film's_bonds_changed_since_then": {"broken": {"Te–O": 8}, "made": {"Te–O": 7}}, "neighbours_Å": "O 1.90, O 1.96, O 1.97, Te 2.74, Te 2.87", "guest's_Bader_charge_e": 0.92, "cell's_moment_μB": 1.0, "guest's_Hirshfeld_moment_μB": 0.68, "lowest_empty_level": {"over_the_film's_valence_edge_eV": 1.83, "share_on_the_guest": 0.48}, "film's_strain_energy_eV": 6.62, "atoms_within_3.6_Å_of_the_guest_xyz": "O 0.01 -1.76 0.70; O 1.53 -0.77 -0.96; O 0.06 1.88 -0.61; Te -2.69 -0.30 0.42; Te 2.38 1.36 0.86; O -1.98 -0.29 2.19; Te 1.83 -2.37 0.09; O 2.30 -0.26 1.91; O -2.12 1.26 -2.03; Te -1.43 2.95 -1.08; O 1.50 2.28 2.25"}, "hops": [{"top_eV": 2.94, "top_is": "the highest point of a pull or a band, as no saddle converged", "neighbours_at_the_top_Å": "O 1.98, Te 2.48, Te 2.67, Te 2.69", "next_site_eV": 0.85, "neighbours_there_Å": "O 2.00, O 2.08, Te 2.43, Te 2.50, Te 3.16", "guest_moves_Å": 2.1, "film's_largest_move_Å": 2.3}, {"top_eV": 3.08, "neighbours_at_the_top_Å": "O 1.90, O 1.96, O 1.97, Te 2.74, Te 2.87", "next_site_eV": 1.95, "neighbours_there_Å": "O 1.97, O 1.99, O 2.00, O 2.05, Te 2.62", "guest_moves_Å": 6.2, "film's_largest_move_Å": 1.5, "lesser_sites_passed": 9}, {"top_eV": 2.9, "neighbours_at_the_top_Å": "O 1.91, O 1.93, O 1.98, Te 2.60", "next_site_eV": 0.8, "neighbours_there_Å": "O 1.95, O 1.98, O 1.99, O 1.99, O 2.35, Te 2.53", "guest_moves_Å": 1.3, "film's_largest_move_Å": 1.9, "lesser_sites_passed": 3}, {"top_eV": 2.45, "top_is": "the highest point of a pull or a band, as no saddle converged", "neighbours_at_the_top_Å": "O 1.95, O 1.99, O 1.99, O 1.99, O 2.38, Te 2.53", "next_site_eV": 0.59, "neighbours_there_Å": "O 2.00, O 2.03, O 2.04, O 2.06, O 2.39, Te 2.45", "guest_moves_Å": 0.1, "film's_largest_move_Å": 2.2}, {"top_eV": 2.59, "neighbours_at_the_top_Å": "O 1.93, O 1.97, O 2.08, O 2.37, Te 2.42, O 2.66", "next_site_eV": 1.17, "neighbours_there_Å": "O 1.99, O 2.01, O 2.03, O 2.05, Te 2.42", "guest_moves_Å": 2.1, "film's_largest_move_Å": 1.8, "lesser_sites_passed": 8}, {"top_eV": 2.5, "neighbours_at_the_top_Å": "O 1.96, O 1.99, O 2.06, O 2.24, Te 2.44", "next_site_eV": 2.45, "neighbours_there_Å": "O 1.95, O 1.99, O 2.07, O 2.15, Te 2.45", "guest_moves_Å": 0.9, "film's_largest_move_Å": 1.4}], "film's_bonds_changed_at_the_end": {"broken": {"Te–O": 11}, "made": {"Te–O": 9}}, "lasting_change_in_the_film_eV": -0.02}}}, "doubts": ["Some of these results are doubtful; see the notes after them."], "notes_on_the_results": {"doubts": ["At the lowest site in cell 1, in r²SCAN, r²SCAN+rVV10, PBEsol, HSE06 and DD-PBE0, much of the spin lies in the film, away from the guest.", "At the highest top in cell 1, in r²SCAN, r²SCAN+rVV10, PBEsol, HSE06 and DD-PBE0, much of the spin lies in the film, away from the guest."]}, "run_times": ["further relaxations at one charge, in r²SCAN at the searches' cutoff, in our DFT code, 2 runs (103 atoms): 174 to 183 s each on one H100.", "a stretch of the search for hops, in r²SCAN at the searches' cutoff, in our DFT code, 4 runs (103 atoms): 773 to 4,143 s each on one H100.", "searches for saddles and their ends with a learned potential, and not DFT, 4 runs (103 atoms): 757 to 867 s each on one shared H100.", "saddles from proposed paths, in r²SCAN at the searches' cutoff, in our DFT code, 2 runs (103 atoms): 254 to 519 s each on one H100.", "single points in r²SCAN, with the search for lower states, in our DFT code, 8 runs (102 to 103 atoms): 135 to 1,361 s each on 8 vCPUs (AMD EPYC 9755).", "single points in r²SCAN, then r²SCAN+rVV10, then PBEsol, with the search for lower states, in our DFT code, 6 runs (103 atoms): 267 to 408 s each on 8 vCPUs (AMD EPYC 9755).", "single points in HSE06, then DD-PBE0, with the search for lower states, in our DFT code, 6 runs (103 atoms): 30 to 47 s each on one H100.", "relaxations of the film with the guest taken out, in r²SCAN at the searches' cutoff, in our DFT code, 2 runs (102 atoms): 985 to 996 s each on 4 vCPUs (AMD EPYC 9755)."]}